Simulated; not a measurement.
{"formula": "FeNi7", "space_group": "Fm-3m", "property": "Bader charges", "method": {"name": "r²SCAN, with Bader's analysis of the density", "program": "our DFT code", "known_error": "In our tests on over 100 crystals, our DFT code's and VASP's mean charges of an element differed by 0.01 e in the median, and by about 0.3 e at most, in perchlorates, where our DFT code's match a calculation with all the electrons."}, "notes": ["Sites are numbered by element in the order of the structure's list, and are given only where an element's atoms differ by 0.05 e or more.", "A Bader charge is not an oxidation state: in a salt it's usually smaller, and in an alloy it also counts how the atoms share the space.", "Our own script averages the atoms' charges, and gives any maximum of the density on a bond between two like atoms of a non-metal or metalloid to those atoms.", "Electrons between the atoms, as in an electride, count as an atom's unless the density has a maximum there.", "The remaining notes are on the crystal's structure and ground state.", "r²SCAN puts the magnetic metals Cr, Fe and Co too low in energy beside many of their compounds, so one that has been made can seem unstable, most of all where that element is among its competing phases.", "r²SCAN can give a metal moments that are too large, or that the real one lacks, and can choose the wrong order."], "structure": {"cell": {"a": 6.991}, "sites": [["Fe", "4a", 0, 0, 0], ["Ni", "4b", 0.5, 0.5, 0.5], ["Ni", "24d", 0, 0.25, 0.25]], "relaxed_in": "r²SCAN", "starting_structure": "a calculated one from the Alexandria database"}, "values": {"mean_charges_e": {"Fe": 0.49, "Ni": -0.07}, "charges_of_unlike_sites_e": {"Ni1": 0.03, "Ni2": -0.09}, "mean_basin_volumes_Å3": {"Fe": 10.1, "Ni": 10.8}}, "ground_state": {"method": "r²SCAN", "program": "our DFT code", "energy_above_hull_meV_per_atom": 17, "magnetic_order": "ferromagnetic"}, "run_times": {"this_property": ["Our DFT code, r²SCAN single point with Bader charges (8 atoms, 1,024 k-points, spin-polarised): 32 s on 4 vCPUs (AMD EPYC)."]}}